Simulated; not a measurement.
{"property": "adsorption energy", "adsorbate": "OH", "adsorbate_name": "hydroxyl radical", "adsorbate_formula": "HO", "surface": "a free monolayer of MoSe₂", "series": ["Adsorption of OHx on a free monolayer of MoSe₂, changing the number of H", "Adsorption of the radicals CH3, NH2, OH and F on a free monolayer of MoSe₂, changing the element", "Adsorption of OH on layered materials, changing the material"], "definition": "The energy of the slab with one adsorbate, less those of the relaxed clean slab and the free adsorbate, so that a negative one means binding. It has no zero-point, thermal or spin–orbit term.", "method": "Plane-wave PAW DFT, with a dipole correction and Gaussian smearing of 0.01 eV, extrapolated to none. r²SCAN+rVV10 relaxed the slabs at a cutoff of 570 eV with a shifted 2×2 mesh. rev-vdW-DF2, RPBE-D3, HSE06-D3 and ωB97M-V are self-consistent single points on those structures, at 510 eV (570 for ωB97M-V). D3 is the dftd3 library's, with zero damping for RPBE and Becke–Johnson damping for HSE06. The free adsorbate is in a box, at Γ. The DFT code's cutoffs are the middle of a smooth edge, and its single points have its search for lower electronic states. Its runs with the adsorbate are spin-polarised, with the total moment held.", "slab": "The sheet has the bulk crystal's lattice, and one atom is held so that it can't drift. Its cell has 32 Se and 16 Mo, and one adsorbate on one side, which is 0.66 per nm².", "search": "The learned potential PET-MAD with D3 proposed poses from 80 starts and 24 further moves, and a second search proposed other sites for a product. DFT took a few steps in 8 trials, and went on to relax 7. The search was for the whole molecule, and didn't look for its reactions, whose products may lie much lower. Starts were put in contact, so a barrier may lie between the gas and a structure here.", "known_errors": "Against 9 measured energies of hydrocarbons, N₂ and CO on graphite or graphene, r²SCAN+rVV10 passed our check. It missed them by 0.01 eV on average (3% of their mean), and changes between like cases by 0.02 eV (7%). The other methods' errors in the energies were 6% in rev-vdW-DF2 and 6% in RPBE-D3. None of those adsorbates was a radical or a reactive fragment, so this case counts as unchecked. In 76 adsorptions of molecules on silicon and, less often, its oxide and nitride, mostly weak ones, the mean differences from our values corrected to CCSD(T) were 8% (0.05 eV) for r²SCAN+rVV10, 10% for rev-vdW-DF2, 12% for ωB97M-V, 15% for RPBE-D3 and 17% for HSE06-D3. In 70 random cases, two searches that were at least as thorough as this one differed by over 0.05 eV in five (by up to 1.2 eV, or about 50%), and in a sixth only one of them found a minimum with the molecule whole. So a lower structure is missed in a few per cent or more. In 25 cases, 1.3 to 2 times the area moved the energy by 0.02 eV on average (1%), and 0.19 at most. In 27 cases on nine crystalline faces, a slab half as thick again moved it by 0.01 eV on average (1%) and 0.08 at most, but on rutile TiO₂(110) the thickness moved it by up to 0.3 eV (12%).", "doubts": ["Some of these results are doubtful; see the notes after them."], "adsorption_energy_eV": {"r²SCAN+rVV10": -0.6, "rev-vdW-DF2": -0.87, "RPBE-D3": -0.66, "HSE06-D3": -0.48, "ωB97M-V": -0.35}, "agreement": "The 5 functionals agree on the sign. They span 0.52 eV, or 87% of r²SCAN+rVV10's value.", "lower_product_from_another_start": {"about": "So in r²SCAN+rVV10 the whole adsorbate is at best metastable. The barrier to this wasn't calculated and may be high, and other products may lie lower.", "binding": "It is split into O (bonded to the surface's Mo) and HSe (with Se from the slab, with no bond to the surface). Within the adsorbate 1 O–H bond opened. Within the slab 3 Mo–Se bonds opened.", "energy_from_the_same_zero_eV": {"r²SCAN+rVV10": -0.8, "rev-vdW-DF2": -1.07, "RPBE-D3": -0.8, "HSE06-D3": -0.11, "ωB97M-V": -0.27}}, "in_r²SCAN+rVV10": {"geometry": {"about": "A bond here is a distance within 0.4 Å of the sum of two covalent radii, or 0.3 Å with H.", "binding": "Its O is bonded to 1 Se of the surface.", "bonds_to_the_surface": {"adsorbate O to surface Se (which had bonds to 3 Mo)": {"ang": [2.08], "bond_index_ICOBI": [0.49]}}, "height_of_its_lowest_O_over_the_outermost_Se_ang": 1.85, "its_most_changed_bonds_free_and_adsorbed_ang": {"O–H": [[0.973, 0.969]]}, "largest_move_in_the_slab_but_for_H_ang": {"Mo": 0.03}, "shortest_distance_to_its_periodic_images_ang": 12.47}, "parts_of_the_energy_eV": {"straining_the_slab": 0.02, "straining_the_adsorbate": 0.0, "joining_the_two_in_those_shapes": -0.62}, "rVV10's_term_within_the_whole_eV": -0.1, "bader_charges_e": {"net_on_the_adsorbate's_atoms": -0.38, "at_its_closest_bonds_before_and_after": {"adsorbate O": [-0.56, -0.93], "surface Se (which had bonds to 3 Mo)": [-0.54, -0.2]}}, "dipole_of_the_free_adsorbate_debye": 1.64, "shift_of_the_vacuum_level_on_adsorption_eV": 0.02, "moments_muB": {"free_adsorbate": 1.0, "clean_slab": 0.0, "slab_with_the_adsorbate": 1.0, "of_which_on_the_adsorbate_by_hirshfeld": 0.42, "largest_on_an_atom_of_the_slab": {"Mo": 0.27}}, "vibrations": {"about": "Harmonic and unscaled. The slab is fixed but for atoms bonded to the adsorbate (unless 6.5 or more times as heavy as their partner), so some modes are partly the slab's. The zero-point change is with all of it fixed. The adsorbed list has only modes with over 12% of their kinetic energy on the adsorbate. Modes against the surface are rough, and those under 100 cm⁻¹ aren't listed.", "free_per_cm": [3716], "adsorbed_per_cm": [3734, 844, 252, 180, 162, 104], "change_of_zero_point_energy_on_adsorption_eV": 0.09}, "structure": {"about": "In Å, from the slab's nearest atom, with z along the outward normal.", "cell_ang": [[13.222, 0.0, 0.0], [-6.611, 11.45, 0.0], [0.0, 0.0, 20.0]], "adsorbate": ["O -0.90 -0.29 1.86", "H -0.14 -0.50 2.41"], "nearest_atoms_of_the_slab": ["Se 0.00 0.00 0.00", "Se -3.30 0.01 0.01", "Se -1.64 -2.86 0.01", "Se -1.63 2.88 0.02", "Mo -1.64 0.96 -1.63", "Se 1.68 -2.85 0.01", "Mo 0.02 -1.91 -1.64", "Se 3.34 0.02 0.00", "Se 1.68 2.88 0.00", "Mo -3.28 -1.90 -1.65"]}}, "orbital_levels_from_the_vacuum_eV": {"about": "A thin slab's edges differ from a thick crystal's, and may be those of either face. An empty level within 1.2 eV of the vacuum is left out.", "r²SCAN+rVV10": {"clean_slab_over_the_whole_zone": {"highest_filled": -5.58, "lowest_empty": -4.02}, "free_adsorbate": {"highest_filled": -7.69, "lowest_empty": -5.34}, "with_the_adsorbate_on_the_mesh": {"highest_filled": -5.5, "lowest_empty": -4.54, "shares_of_those_on_the_adsorbate": [0.19, 0.3]}}, "HSE06": {"clean_slab_over_the_whole_zone": {"highest_filled": -5.73, "lowest_empty": -3.82}, "free_adsorbate": {"highest_filled": -8.82, "lowest_empty": -4.72}, "with_the_adsorbate_on_the_mesh": {"highest_filled": -5.77, "lowest_empty": -4.21, "shares_of_those_on_the_adsorbate": [0.09, 0.28]}}}, "notes_on_the_results": {"doubts": ["In ωB97M-V, the DFT code gave the warning unconfirmed_state for the slab with the adsorbate."]}, "runs_below": "They are those on the slab with its adsorbate, and any that ran out of memory. The references' had like inputs, and are left out with their warnings. The first steps were stopped after six on purpose, which the DFT code can call a failure.", "run_times": ["search for poses with the learned potential PET-MAD-S 1.6.0 and D3 (50 atoms): 271 s on 16 vCPUs (Intel Xeon).", "r²SCAN+rVV10 first steps from several poses in the DFT code, 2 runs (50 atoms): 907 to 1,542 s each on 8 vCPUs (AMD EPYC, Intel Xeon).", "r²SCAN+rVV10 relaxation, 6 runs (50 atoms): 286 to 1,678 s each on 8 vCPUs (AMD EPYC, Intel Xeon).", "relaxations with a learned potential, and not DFT (50 atoms): 16 s on one shared H100.", "r²SCAN+rVV10 forces at displaced structures, for vibrations, in the DFT code (50 atoms): 4,508 s on 8 vCPUs (Intel Xeon).", "r²SCAN+rVV10 single point, 2 runs (50 atoms): 326 to 624 s each on 8 vCPUs (AMD EPYC).", "rev-vdW-DF2 and RPBE single points, 2 runs (50 atoms): 525 to 861 s each on 8 vCPUs (Intel Xeon).", "HSE06 single point, 2 runs (50 atoms): 1,788 to 3,167 s each on 16 vCPUs (AMD EPYC, Intel Xeon).", "run in the DFT code that needed more memory, 2 runs: 2,813 to 6,936 s each on 16 vCPUs (AMD EPYC, Intel Xeon).", "ωB97M-V single point, 2 runs (50 atoms): 7,683 to 11,127 s each on 32 vCPUs (AMD EPYC, Intel Xeon)."]}